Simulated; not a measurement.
{"series": "MoBr* → Mo* + Br*, on the clean faces of conductors", "what_changes": "the face", "about": "These values are gathered from the members' own records, and the series may have further members that aren't given here. A pair of members is compared in the methods that have both. The methods disagree on it if two put it in opposite orders, each by more than any stated margin, and it's otherwise too close to tell if one is within that margin. Signs are counted likewise. A percentage is null where the mean size is within the margin. Agreement between methods doesn't show that they're right.", "quantities": [{"quantity": "the reaction's energy, in eV", "methods_and_checks": ["Plane-wave PAW DFT. rev-vdW-DF2 made the structures and vibrations, from starts that learned potentials proposed, and r²SCAN+rVV10, optB88-vdW and RPBE are single points on those structures. optB88-vdW is close kin to rev-vdW-DF2, so their agreement shows little, and RPBE has no dispersion, so it binds large fragments too weakly. A star marks what is adsorbed. Each fragment is alone in its cell on a clean face, where a film that grows is crowded and rough. Energies are electronic, with no zero-point energy unless they say so. Against 9 binding energies of H, O and small molecules on Ru, Rh and Ir, derived from measurements, the mean absolute error was 0.33 eV (29% of the mean size) in rev-vdW-DF2, 0.49 (43%) in r²SCAN+rVV10, 0.33 (29%) in optB88-vdW and 0.29 (25%) in RPBE. In rev-vdW-DF2, all of them were too strong. RPBE's error is mostly that of NH₃ and two alkanes, which it binds too weakly or not at all. In rev-vdW-DF2, 7 differences between them of over 0.2 eV (0.61 on average) were 25% off, and 100% had the right sign. So rev-vdW-DF2 missed our pass mark (0.2 eV and 25%, with differences under 50% off and 85% right in sign). Trends between faces are barely tested. No measured case had a halogen, a precursor or a large ligand, or was on Mo or a compound. In all 26 whole reactions that were checked against tabulated enthalpies (of metal halides, carbonyls and RuO₄), all four methods put the way from the gaseous precursor to the film too far uphill, by a mean 1.6 to 1.9 eV a molecule (47% to 57% of the mean size). Their spread doesn't show this error, and how it's shared among the steps is unknown."], "members": [{"member": "Mo(110)", "rev-vdW-DF2": -0.31, "r²SCAN+rVV10": -0.32, "RPBE": -0.22}, {"member": "Mo(111)", "rev-vdW-DF2": 0.03, "r²SCAN+rVV10": 0.02, "optB88-vdW": 0.03, "RPBE": 0.13}, {"member": "Mo(321)", "rev-vdW-DF2": -0.01, "r²SCAN+rVV10": 0.02, "optB88-vdW": -0.04, "RPBE": -0.06}, {"member": "Mo₃Si(110)", "rev-vdW-DF2": 0.85, "r²SCAN+rVV10": 0.94, "optB88-vdW": 0.87, "RPBE": 1.0}, {"member": "Mo₅Si₃(110)", "rev-vdW-DF2": 0.52, "r²SCAN+rVV10": 0.58, "optB88-vdW": 0.5, "RPBE": 0.45}, {"member": "hexagonal MoSi₂(10-11)", "note": "Br* moves an atom of the slab by 0.8 Å, so it doesn't simply lie on the face as that was cut.", "rev-vdW-DF2": 0.72, "r²SCAN+rVV10": 0.92, "optB88-vdW": 0.69, "RPBE": 0.99}, {"member": "tetragonal MoSi₂(110)", "rev-vdW-DF2": 0.62, "r²SCAN+rVV10": 0.75, "optB88-vdW": 0.63, "RPBE": 0.83}, {"member": "tetragonal MoSi₂(112)", "rev-vdW-DF2": 0.69, "r²SCAN+rVV10": 0.7, "optB88-vdW": 0.69, "RPBE": 0.68}, {"member": "β-Mo₂N(001)", "rev-vdW-DF2": 0.19, "r²SCAN+rVV10": 0.32, "optB88-vdW": 0.2, "RPBE": 0.6}]}, {"quantity": "the barrier, as the rise from the reactants to the highest of them, the top and the products, in eV", "methods_and_checks": ["Plane-wave PAW DFT. rev-vdW-DF2 made the structures and vibrations, from starts that learned potentials proposed, and r²SCAN+rVV10, optB88-vdW and RPBE are single points on those structures. optB88-vdW is close kin to rev-vdW-DF2, so their agreement shows little, and RPBE has no dispersion, so it binds large fragments too weakly. A star marks what is adsorbed. Each fragment is alone in its cell on a clean face, where a film that grows is crowded and rough. Energies are electronic, with no zero-point energy unless they say so. Against 15 barriers of small molecules on Ru, Rh, Ir and NiAl, derived from measurements (three are those of functionals that match molecular beams, one of them RPBE), the mean absolute error was 0.41 eV (46% of the mean size) in rev-vdW-DF2, 0.50 (55%) in r²SCAN+rVV10, 0.35 (39%) in optB88-vdW and 0.16 (18%) in RPBE. On average rev-vdW-DF2 put the 7 from the gas 0.56 eV (77%) too low, the 5 splittings on the surface 0.29 eV (31%) too low and the 3 recombinations 0.28 eV (22%) too high. In rev-vdW-DF2, 29 differences between them of over 0.2 eV (0.87 on average) were 58% off, and 86% had the right sign. So rev-vdW-DF2 missed our pass mark (0.2 eV and 25%, with differences under 50% off and 85% right in sign). RPBE met it. Trends between faces are barely tested. No measured case had a halogen, a precursor or a large ligand, or was on Mo or a silicide. In all 26 whole reactions that were checked against tabulated enthalpies (of metal halides, carbonyls and RuO₄), all four methods put the way from the gaseous precursor to the film too far uphill, by a mean 1.6 to 1.9 eV a molecule (47% to 57% of the mean size). Their spread doesn't show this error, and how it's shared among the steps is unknown."]}]}